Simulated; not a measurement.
{"material": "amorphous SiO₂/largely crystalline HfO₂ with an oxide layer of 50% Ga and 50% Mo", "family": "dipole layers between amorphous silica and largely crystalline hafnia", "design": {"dopant": "Ga", "codopant": "Mo", "share": 50}, "added_cations_1e14_per_cm2": {"Ga": 3.63, "Mo": 3.63}, "method": "Learned potentials made this structure. NEP89 quenched the two films, and PET-MAD relaxed them, and then, with every mass set to 25 u, melted the middle of the stack at 5000 K, held it at 3200 K for 4.5 ps, cooled it to 1400 K in 9 ps and then to 100 K, and relaxed it. r²SCAN at 500 eV (PAW, Γ point, dipole correction) then relaxed it for up to 12 steps, towards 0.12 eV/Å. Atoms tagged 0 stayed where the potentials put them, and those tagged 2 moved as one body. The undoped stacks' and crystalline oxides' values were calculated beforehand in the DFT code, with the same PAW files. A threshold shift is the vacuum step of a blank, which is the same stack with a layer of HfO₂, less this stack's.", "check_against_measurements": "This method missed its check: for six elements, differences between mean shifts were 0.32 V off, where 0.25 was allowed and predicting no change gives 0.44. That supports a large change's direction, and not its size. The other quantities are unchecked. No measured shift was compared for Ga. No measured shift was compared for Mo.", "limits": "There is no silicon channel, gate metal or fixed charge, and the layer was put at the interface by hand. The potentials have no explicit long-range electrostatics. PET-MAD's energies favour large dipoles more than r²SCAN's do, so it probably exaggerates differences between layers. The slab's free faces can set its gap. The melt's height is fixed by an assumed volume for each oxide, which the added thickness mostly repeats.", "note": "This is one small glass. Its step scatters from glass to glass by 0.6 to 1.2 V, depending on the layer, so only the mean of many is a prediction. A state's shares are as the DFT code divides it among the atoms, and another division would give other shares.", "zero_of_the_shifts": "The blank only adds HfO₂ to HfO₂, which should shift nothing, yet its vacuum step lies 0.26 ± 0.05 V from that of the stack with no layer, for an unknown cause. So the zero of these shifts is unsure by about that much, and those from the blank were mostly more negative than the measured ones.", "threshold_shift_of_all_cells_V": {"mean": -0.004, "standard_error": 0.075, "cells": 128, "mean_from_the_stack_with_no_layer": 0.261}, "r2SCAN": {"vacuum_step_hafnia_less_silica_eV": -2.273, "slab_gap_eV": 1.974, "highest_filled_state_shares": {"O": 0.95, "Si": 0.03, "Hf": 0.0, "Mo": 0.0, "Ga": 0.02}, "lowest_empty_state_shares": {"O": 0.38, "Si": 0.0, "Hf": 0.02, "Mo": 0.58, "Ga": 0.02}, "threshold_shift_V": 0.934, "largest_force_left_eV_per_angstrom": 0.076, "dopants": {"Ga": {"effective_coordination_number": 4.13, "oxygen_bond_angstrom": 1.874, "share_of_its_oxygens_on_Si": 0.36, "share_of_its_oxygens_on_Hf": 0.36}, "Mo": {"effective_coordination_number": 3.88, "oxygen_bond_angstrom": 1.778, "share_of_its_oxygens_on_Si": 0.12, "share_of_its_oxygens_on_Hf": 0.47}}, "Si_O_Si_bridges": 44, "oxygens_on_one_Si": 8, "O_O_bonds": 0}, "structure_from_the_learned_potentials": {"cell_angstrom": [10.5, 10.5, 30.0], "elements": "O Si O O O O Si O O O Si O O O Si O O Si O Si O Si O O O Si O Si Si O Si Si O O O O Si O O O O O Si O O O O O Si Si Si Si O O O O O O O O Si O O Si Si Si O O Si O Si O Hf O O O Hf Hf Hf O O O Hf Hf O O O Hf Hf O O Hf O O O O Hf O O Hf Hf Hf O O O O O O Hf O Hf O O O O O Hf O Hf Hf O Hf O Hf O O O O O O Hf O Hf O O O O O Hf Hf O O O O O Mo Mo O O O O O O O Ga O O Ga Ga O Ga O Mo O Mo O O O O O", "tags": "10101111011001011011101010001011110111000010000100101010010000010110110022222221112212211212111112211222112221112121212121212121221122121211121111111111111111111111111111", "positions_angstrom": [[0.025, 0.067, 12.586], [9.276, 6.598, 8.906], [1.761, 8.727, 13.563], [2.996, 5.014, 5.188], [6.634, 9.782, 13.169], [8.032, 7.876, 12.208], [10.259, 4.627, 12.856], [9.161, 0.752, 10.518], [1.563, 6.036, 6.919], [8.659, 6.225, 10.344], [0.604, 9.772, 13.836], [9.256, 2.443, 7.473], [2.486, 1.594, 8.913], [4.498, 9.181, 14.431], [8.118, 1.306, 7.362], [7.068, 9.694, 10.528], [3.959, 5.81, 12.162], [5.619, 5.34, 8.46], [3.846, 0.815, 11.059], [2.805, 0.352, 9.916], [10.138, 3.229, 13.691], [3.418, 9.474, 7.442], [4.633, 3.26, 11.717], [8.483, 7.932, 8.387], [4.921, 1.196, 13.338], [4.455, 5.193, 5.891], [5.246, 6.572, 5.529], [1.819, 4.564, 6.256], [5.464, 10.395, 14.12], [4.248, 5.209, 7.549], [4.996, 1.706, 11.797], [0.948, 3.548, 10.381], [8.898, 5.484, 12.999], [0.876, 2.07, 11.025], [0.328, 7.123, 8.852], [5.469, 7.896, 11.49], [6.775, 8.824, 11.859], [2.39, 4.152, 10.801], [0.644, 3.569, 8.76], [4.739, 2.2, 7.606], [10.146, 8.079, 6.478], [4.772, 8.794, 6.867], [8.115, 6.293, 11.878], [6.522, 4.073, 7.94], [7.016, 1.912, 6.328], [3.622, 9.763, 9.045], [6.17, 6.789, 7.987], [6.515, 1.586, 11.209], [5.922, 2.996, 6.849], [5.887, 7.631, 6.614], [7.537, 0.723, 10.281], [8.675, 8.676, 6.962], [1.004, 0.308, 15.041], [8.685, 10.321, 7.01], [1.35, 10.233, 10.367], [0.257, 4.085, 6.153], [2.465, 3.141, 6.777], [10.331, 4.328, 11.244], [2.119, 8.528, 7.296], [7.323, 1.287, 8.777], [10.026, 3.853, 7.606], [3.101, 0.407, 6.71], [5.366, 3.873, 5.589], [5.299, 6.277, 11.406], [0.922, 7.451, 7.358], [0.179, 0.636, 11.089], [6.64, 5.655, 12.023], [9.201, 5.213, 8.007], [3.407, 4.257, 12.076], [5.205, 5.535, 9.968], [3.167, 1.871, 7.457], [7.318, 8.254, 6.124], [9.652, 2.415, 23.282], [8.298, 9.419, 24.742], [3.047, 5.914, 24.752], [8.297, 5.914, 24.744], [9.665, 5.914, 23.275], [6.996, 4.162, 24.381], [9.665, 9.416, 23.273], [9.383, 5.981, 21.059], [4.111, 0.358, 18.943], [1.703, 5.694, 17.849], [1.75, 7.664, 24.382], [7.002, 7.665, 24.373], [1.61, 9.426, 20.907], [8.239, 0.679, 22.792], [5.848, 2.417, 24.81], [0.179, 2.309, 19.524], [7.949, 7.677, 20.718], [2.989, 4.157, 22.801], [1.629, 5.802, 20.589], [1.743, 0.667, 24.389], [0.908, 4.437, 15.692], [4.134, 9.317, 21.08], [6.845, 5.815, 21.015], [9.345, 7.803, 19.283], [5.37, 9.264, 19.439], [0.595, 2.415, 24.812], [5.518, 4.162, 22.997], [1.77, 0.368, 16.887], [2.951, 4.005, 20.63], [4.413, 5.915, 23.28], [0.269, 4.162, 22.999], [5.857, 5.92, 24.802], [7.755, 9.069, 16.445], [6.976, 2.489, 20.462], [3.001, 7.667, 22.798], [5.517, 0.669, 22.997], [4.401, 2.416, 23.289], [1.552, 2.267, 20.968], [2.884, 0.685, 20.636], [4.131, 6.025, 21.169], [5.858, 9.413, 24.803], [10.416, 9.688, 17.335], [5.528, 7.666, 22.986], [0.893, 5.709, 13.239], [6.996, 0.668, 24.381], [6.836, 9.57, 20.78], [4.412, 9.416, 23.281], [0.068, 9.47, 19.539], [3.039, 2.418, 24.77], [2.665, 7.61, 20.691], [8.24, 4.156, 22.793], [8.082, 4.143, 20.64], [0.606, 5.918, 24.806], [1.858, 3.383, 18.882], [3.046, 9.418, 24.754], [4.065, 2.342, 21.157], [0.269, 0.669, 22.998], [2.988, 0.678, 22.803], [5.42, 5.88, 19.563], [3.488, 3.987, 16.436], [1.744, 4.162, 24.388], [8.289, 2.417, 24.761], [1.342, 7.845, 18.971], [0.28, 7.666, 22.989], [6.526, 7.605, 19.182], [8.252, 7.667, 22.788], [7.944, 0.815, 20.728], [0.031, 6.11, 19.289], [9.349, 9.434, 21.185], [0.605, 9.412, 24.805], [3.515, 1.256, 16.622], [7.141, 4.808, 18.741], [0.727, 2.295, 16.894], [9.163, 9.854, 15.998], [5.267, 1.072, 17.235], [2.848, 6.683, 15.55], [9.721, 4.124, 19.236], [4.226, 4.398, 19.176], [6.437, 0.049, 18.252], [9.347, 0.72, 19.27], [2.609, 9.0, 16.647], [9.408, 2.44, 21.179], [10.005, 2.71, 15.408], [9.481, 6.085, 17.388], [6.962, 5.888, 16.131], [2.139, 5.332, 14.45], [2.566, 7.344, 17.489], [1.428, 0.586, 18.96], [2.983, 8.383, 14.835], [3.944, 7.511, 18.923], [8.048, 5.071, 17.122], [8.62, 3.598, 16.307], [1.952, 3.994, 17.097], [9.778, 8.985, 14.511], [5.932, 0.513, 15.596], [2.921, 3.947, 13.575], [5.813, 2.627, 17.468], [8.902, 1.07, 15.628]]}, "structure_after_r2SCAN": {"cell_angstrom": [10.5, 10.5, 30.0], "elements": "O Si O O O O Si O O O Si O O O Si O O Si O Si O Si O O O Si O Si Si O Si Si O O O O Si O O O O O Si O O O O O Si Si Si Si O O O O O O O O Si O O Si Si Si O O Si O Si O Hf O O O Hf Hf Hf O O O Hf Hf O O O Hf Hf O O Hf O O O O Hf O O Hf Hf Hf O O O O O O Hf O Hf O O O O O Hf O Hf Hf O Hf O Hf O O O O O O Hf O Hf O O O O O Hf Hf O O O O O Mo Mo O O O O O O O Ga O O Ga Ga O Ga O Mo O Mo O O O O O", "tags": "10101111011001011011101010001011110111000010000100101010010000010110110022222221112212211212111112211222112221112121212121212121221122121211121111111111111111111111111111", "positions_angstrom": [[0.067, 0.067, 12.567], [9.276, 6.598, 8.906], [1.884, 8.724, 13.467], [2.996, 5.014, 5.188], [6.685, 9.778, 13.148], [8.059, 7.86, 12.208], [10.284, 4.63, 12.841], [9.169, 0.778, 10.525], [1.563, 6.036, 6.919], [8.658, 6.21, 10.341], [0.696, 9.732, 13.761], [9.256, 2.443, 7.473], [2.486, 1.594, 8.913], [4.589, 9.167, 14.493], [8.118, 1.306, 7.362], [7.112, 9.677, 10.511], [3.975, 5.796, 12.157], [5.619, 5.34, 8.46], [3.834, 0.814, 11.064], [2.805, 0.351, 9.907], [10.189, 3.217, 13.656], [3.418, 9.474, 7.442], [4.675, 3.248, 11.696], [8.483, 7.932, 8.387], [4.927, 1.163, 13.324], [4.455, 5.193, 5.891], [5.246, 6.572, 5.529], [1.819, 4.564, 6.256], [5.522, 10.384, 14.098], [4.248, 5.209, 7.549], [5.003, 1.686, 11.786], [0.976, 3.554, 10.363], [8.908, 5.458, 12.99], [0.891, 2.087, 11.032], [0.328, 7.123, 8.852], [5.492, 7.897, 11.498], [6.813, 8.811, 11.841], [2.434, 4.145, 10.748], [0.644, 3.569, 8.76], [4.739, 2.2, 7.606], [10.146, 8.079, 6.478], [4.772, 8.794, 6.867], [8.126, 6.275, 11.874], [6.522, 4.073, 7.94], [7.016, 1.912, 6.328], [3.622, 9.763, 9.045], [6.17, 6.789, 7.987], [6.526, 1.55, 11.218], [5.922, 2.996, 6.849], [5.887, 7.631, 6.614], [7.552, 0.716, 10.273], [8.675, 8.676, 6.962], [1.094, 0.246, 14.987], [8.685, 10.321, 7.01], [1.344, 10.242, 10.344], [0.257, 4.085, 6.153], [2.465, 3.141, 6.777], [10.384, 4.359, 11.232], [2.119, 8.528, 7.296], [7.323, 1.287, 8.777], [10.026, 3.853, 7.606], [3.101, 0.407, 6.71], [5.366, 3.873, 5.589], [5.313, 6.278, 11.404], [0.922, 7.451, 7.358], [0.191, 0.653, 11.072], [6.646, 5.656, 12.037], [9.201, 5.213, 8.007], [3.441, 4.238, 12.024], [5.215, 5.534, 9.973], [3.167, 1.871, 7.457], [7.318, 8.254, 6.124], [9.648, 2.319, 23.189], [8.293, 9.323, 24.649], [3.042, 5.819, 24.659], [8.293, 5.818, 24.651], [9.661, 5.818, 23.182], [6.991, 4.066, 24.288], [9.66, 9.32, 23.18], [9.398, 5.884, 20.964], [4.118, 0.266, 18.862], [1.767, 5.624, 17.781], [1.746, 7.568, 24.289], [6.998, 7.569, 24.28], [1.617, 9.332, 20.827], [8.234, 0.583, 22.699], [5.843, 2.321, 24.717], [0.201, 2.224, 19.416], [7.968, 7.591, 20.628], [2.984, 4.061, 22.708], [1.654, 5.712, 20.488], [1.738, 0.571, 24.296], [1.009, 4.358, 15.624], [4.15, 9.216, 20.99], [6.856, 5.72, 20.931], [9.374, 7.708, 19.203], [5.397, 9.193, 19.36], [0.59, 2.319, 24.718], [5.513, 4.067, 22.904], [1.85, 0.329, 16.833], [2.979, 3.917, 20.537], [4.408, 5.819, 23.186], [0.265, 4.066, 22.906], [5.853, 5.824, 24.709], [7.832, 9.018, 16.35], [6.993, 2.405, 20.377], [2.997, 7.571, 22.705], [5.512, 0.573, 22.904], [4.396, 2.32, 23.196], [1.558, 2.183, 20.876], [2.888, 0.596, 20.546], [4.152, 5.949, 21.076], [5.854, 9.318, 24.71], [10.478, 9.62, 17.256], [5.523, 7.571, 22.892], [0.886, 5.732, 13.26], [6.991, 0.572, 24.288], [6.844, 9.485, 20.714], [4.408, 9.321, 23.188], [0.088, 9.382, 19.45], [3.034, 2.322, 24.677], [2.686, 7.525, 20.598], [8.235, 4.06, 22.7], [8.099, 4.05, 20.544], [0.601, 5.823, 24.713], [1.914, 3.285, 18.794], [3.042, 9.322, 24.66], [4.073, 2.245, 21.062], [0.264, 0.573, 22.905], [2.983, 0.583, 22.71], [5.445, 5.803, 19.476], [3.59, 3.984, 16.38], [1.74, 4.066, 24.295], [8.285, 2.321, 24.668], [1.368, 7.765, 18.883], [0.275, 7.57, 22.896], [6.552, 7.534, 19.105], [8.248, 7.571, 22.695], [7.96, 0.726, 20.625], [0.055, 6.016, 19.193], [9.353, 9.345, 21.089], [0.6, 9.316, 24.712], [3.578, 1.261, 16.582], [7.189, 4.755, 18.646], [0.756, 2.233, 16.844], [9.253, 9.781, 15.898], [5.33, 1.053, 17.182], [2.899, 6.656, 15.484], [9.748, 4.037, 19.135], [4.279, 4.298, 19.108], [6.476, 0.027, 18.235], [9.374, 0.628, 19.179], [2.651, 8.958, 16.598], [9.42, 2.348, 21.078], [10.056, 2.63, 15.344], [9.538, 6.008, 17.288], [7.019, 5.824, 16.032], [2.193, 5.306, 14.383], [2.602, 7.283, 17.405], [1.457, 0.502, 18.888], [3.052, 8.362, 14.78], [3.973, 7.427, 18.831], [8.096, 5.002, 17.027], [8.655, 3.525, 16.218], [2.047, 3.938, 17.025], [9.894, 8.903, 14.428], [6.023, 0.53, 15.551], [2.922, 3.903, 13.508], [5.88, 2.601, 17.436], [8.992, 0.999, 15.531]]}, "run_times": ["melt and quench of 2 cells with the learned potential PET-MAD, 64 runs (170 atoms): 2,516 to 6,238 s each on 4 vCPUs (AMD EPYC, Intel Xeon).", "r²SCAN relaxation, 128 runs (170 atoms): 104 to 777 s each on 16 vCPUs (AMD EPYC, Intel Xeon).", "HSE06 single point, 4 runs (170 atoms): 717 to 987 s each on 16 vCPUs (AMD EPYC, Intel Xeon)."]}